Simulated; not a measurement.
{"formula": "KGd(BH4)4", "space_group": "P2_1/c", "property": "refractive index and optical absorption", "method": {"name": "r²SCAN by independent particles, moved to HSE06's gap, without excitons, local fields, phonons or spin–orbit coupling", "program": "dft", "known_error": "We have no test on magnets, and in our tests on 54 other crystals with direct gaps over 1.2 eV, it missed the refractive index measured below the gap by 3% on average."}, "notes": ["In a magnet one shift for all transitions is crude, and those within an ion's own shell, which colour many such crystals, are missing. r²SCAN misplaces the f levels of Gd, so the transitions from or to them are unreliable.", "The remaining notes are on the crystal's structure and ground state.", "The gap in r²SCAN is typically 20 to 30% too narrow, by our tests.", "r²SCAN can choose the wrong magnetic order, or give one to a crystal that really has none."], "caution": "The crystal's structure or ground state is in some doubt; see the notes after the results.", "values": {"refractive_index_at_long_wavelengths": 1.62, "electronic_permittivity": 2.63, "refractive_index_at_589_nm": 1.64, "refractive_index_at_589_nm_by_polarisation": {"at 19° from c": 1.63, "along b": 1.63, "at 44° from a": 1.66}, "birefringence_at_long_wavelengths": 0.032, "birefringence_at_589_nm": 0.033, "abbe_number": 44, "onset_of_direct_absorption_at_1_per_μm_eV": 6.0, "onset_above_band_gap_eV": 0.16, "onset_of_direct_absorption_at_10_per_μm_eV": 6.76, "direct_absorption_at_589_nm_per_μm": 0, "efficiency_of_an_ideal_solar_cell_0.5_μm_thick_by_direct_absorption_percent": 0.0}, "structure": {"cell": {"a": 8.562, "b": 6.861, "c": 8.269, "beta": 114.83}, "sites": [["K", "2a", 0, 0, 0], ["Gd", "2d", 0.5, 0, 0.5], ["B", "4e", 0.2232, 0.1943, 0.3591], ["B", "4e", 0.3333, 0.7085, 0.2451], ["H", "4e", 0.0917, 0.2828, 0.2808], ["H", "4e", 0.196, 0.4794, 0.8753], ["H", "4e", 0.182, 0.6848, 0.1553], ["H", "4e", 0.3103, 0.2557, 0.5092], ["H", "4e", 0.3139, 0.2027, 0.2769], ["H", "4e", 0.3648, 0.6972, 0.4046], ["H", "4e", 0.3831, 0.6344, 0.7125], ["H", "4e", 0.4181, 0.5764, 0.2219]], "relaxed_in": "r²SCAN", "starting_structure": "a calculated one from the Open Quantum Materials Database"}, "ground_state": {"method": "r²SCAN", "program": "dft", "energy_above_hull_meV_per_atom": 13, "magnetic_order": "ferromagnetic", "kind_of_order_is_decided_in_this_method": false}, "notes_on_the_results": {"notes": ["Every transition is moved up by 1.46 eV, which makes the least direct gap 5.84 eV, as in HSE06. That is also its band gap.", "The transition across r²SCAN's least direct gap, at Γ, is forbidden or nearly so: its Kane energy 2|p|²/m is under 0.01 eV. The first transition at that point whose mean Kane energy is 1 eV or more lies 0.68 eV higher.", "Some polarisation reaches 1 per μm at 5.97 eV, and at 6.09 eV all of them do, a spread of 0.12 eV. The first polarisation lies at 10° from c and the last perpendicular to the bc plane, 80° apart.", "Up to 13 eV, the mean ε₂, smoothed by 0.1 eV, has peaks of 3.7 at 8.2 eV, 3.4 at 9.1 eV and 3.5 at 11.6 eV.", "The onsets share the error of HSE06's gap. In our tests on crystals other than halides to which it gave 4 to 6 eV, HSE06 missed 14 measured band gaps by 0.4 eV on average, nearly always too narrow, and 28 edges of absorption by as much, either way.", "The remaining notes are on the crystal's structure and ground state.", "The crystal's relaxation moved far from the starting structure.", "The magnetic order is undecided, since the lowest states are too close to rank with confidence.", "The gap depends on the order: in r²SCAN and on the same k-points, another state, with opposed spins and no net moment, has a gap that is 0.11 eV wider."]}, "run_times": {"this_property": ["HSE06 single point with band energies (44 atoms, 18 k-points, bands at 7 k-points, spin-polarised): 59 s on 16 vCPUs (Intel Xeon).", "r²SCAN single point with independent-particle optics (44 atoms, 90 k-points, 193 bands, k·p interpolation between the k-points, spin-polarised): 2.1 min on 16 vCPUs (Intel Xeon).", "r²SCAN single point with independent-particle optics (44 atoms, 90 k-points, 1 k-point for the optics, 91 empty bands, spin-polarised): 80 s on 16 vCPUs (Intel Xeon).", "Together these used 70 vCPU-minutes."]}}